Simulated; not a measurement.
{"formula": "YAg2In", "space_group": "Fm-3m", "property": "orbital make-up of the electronic states", "method": {"name": "r²SCAN, with Löwdin's projections of the states", "program": "our DFT code", "known_error": "In our tests on 61 crystals, our DFT code and VASP agreed within 0.05 eV on a centre and 1 point on a share nine times in ten, but another choice of orbitals often changes a share by 10 to 60% of itself, and typically moves a centre by 0.1 eV, or by 0.3 for an early metal's d and 0.7 for a metal's p."}, "notes": ["Our DFT code projects the states on free atoms' orbitals, made orthogonal by Löwdin's method, and our own script averages over energy, so counts and shares are approximate.", "A shell's centre is the mean energy of the middle 80% of its filled states, over all its element's atoms, and its marks are the means around their 10% and 90% points. Its count includes its share of the bonds, so a formally empty shell has one too.", "Energies are from the Fermi level, and states are counted down to −12 eV, or −17 for Y 4d, In 5s and In 5p. A shell may have gaps between its marks, so its centre is a mean and needn't be a level. Weight in a distant band can pull a mark far out, and the centre too.", "Densities of states are of both spins, and are converged to about 5%, except beside narrow peaks and in dips. Those at the Fermi level are averaged over about 0.1 eV, so beside a steep edge they take in its tail.", "The rest of the states lies in shells that aren't named, such as most elements' outer s, or in no orbital, as between the atoms. Most metals' empty p shells aren't projected on, so their neighbours' counts and shares take in part of that weight.", "The d shell of Y is wide enough to take in part of the neighbours' states, so its weight in the filled states and at the Fermi level can be too high.", "These states are calculated without spin–orbit coupling, which would split In 5p."], "structure": {"cell": {"a": 6.952}, "sites": [["Y", "4a", 0, 0, 0], ["Ag", "8c", 0.25, 0.25, 0.25], ["In", "4b", 0.5, 0.5, 0.5]], "relaxed_in": "r²SCAN", "starting_structure": "a measured one from the Crystallography Open Database"}, "values": {"filled_shells": {"Y 4d": {"electrons_per_atom": 2.3, "centre_eV": -2.3, "lower_mark_eV": -6.1, "upper_mark_eV": -0.3}, "Ag 4d": {"electrons_per_atom": 9.7, "centre_eV": -5.22, "lower_mark_eV": -5.7, "upper_mark_eV": -4.5}, "In 5s": {"electrons_per_atom": 1.2, "centre_eV": -6.0, "lower_mark_eV": -7.6, "upper_mark_eV": -2.2}, "In 5p": {"electrons_per_atom": 2.7, "centre_eV": -2.45, "lower_mark_eV": -5.6, "upper_mark_eV": -0.5}}, "states_at_the_fermi_level_per_eV_per_atom": 0.34, "mean_states_per_eV_per_atom_in_ranges_from_the_fermi_level": {"−1.5 to 0 eV": 0.46, "−0.3 to 0 eV": 0.36, "0 to 0.3 eV": 0.28, "0 to 1.5 eV": 0.28}, "shares_at_the_fermi_level_percent": {"Y 4d": 55, "In 5p": 25, "Ag 4d": 7, "In 5s": 1, "the rest": 13}, "states_at_the_fermi_level_per_eV_per_atom_of_its_element": {"Y 4d": 0.73, "Ag 4d": 0.044, "In 5s": 0.019, "In 5p": 0.33}}, "ground_state": {"method": "r²SCAN", "program": "our DFT code", "energy_above_hull_meV_per_atom": 0, "magnetic_order": "none"}, "notes_on_the_results": {"notes": ["Within 1.5 eV of the Fermi level the density of states, per eV and atom and averaged over about 0.1 eV, is highest (0.57) at −0.50 eV. Within 1.5 eV of the Fermi level it is lowest (0.21) at +0.55 eV."]}, "run_times": {"this_property": ["Our DFT code, r²SCAN single point with density of states (4 atoms, 9×9×9 k-mesh, 16×16×16 k-mesh for the density of states): 6 s on 4 vCPUs (AMD EPYC)."]}}